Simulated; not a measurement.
{"formula": "Y5As4P", "space_group": "I4/m", "property": "Bader charges", "method": {"name": "r²SCAN, with Bader's analysis of the density", "program": "our DFT code", "known_error": "In our tests on over 100 crystals, our DFT code's and VASP's mean charges of an element differed by 0.01 e in the median, and by about 0.3 e at most, in perchlorates, where our DFT code's match a calculation with all the electrons."}, "notes": ["A Bader charge is not an oxidation state: in a salt it's usually smaller, and in an alloy it also counts how the atoms share the space.", "Our own script averages the atoms' charges, and gives any maximum of the density on a bond between two like atoms of a non-metal or metalloid to those atoms.", "Electrons between the atoms, as in an electride, count as an atom's unless the density has a maximum there."], "structure": {"cell": {"a": 9.164, "c": 5.798}, "sites": [["Y", "2a", 0, 0, 0], ["Y", "8h", 0.2037, 0.4013, 0], ["As", "8h", 0.0991, 0.7, 0], ["P", "2b", 0, 0, 0.5]], "relaxed_in": "r²SCAN", "starting_structure": "a calculated one from the Alexandria database"}, "values": {"mean_charges_e": {"Y": 1.84, "As": -1.82, "P": -1.89}, "mean_basin_volumes_Å3": {"Y": 15.5, "As": 33.5, "P": 32.1}}, "ground_state": {"method": "r²SCAN", "program": "our DFT code", "energy_above_hull_meV_per_atom": 3, "magnetic_order": "none"}, "run_times": {"this_property": ["Our DFT code, r²SCAN single point with Bader charges (10 atoms, 360 k-points): 29 s on 4 vCPUs (AMD EPYC)."]}}